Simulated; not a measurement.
{"formula": "YMnTeO6", "space_group": "C2/c", "property": "altermagnetism and spin splitting", "method": {"name": "r²SCAN+U (U = 1.7 eV on Mn)", "program": "dft", "known_error": "Its classing of a given order agreed with a second analysis for all 137 antiferromagnets in our tests, so it is as sure as the calculated order and structure."}, "notes": ["In the calculated order, spins are opposed in all of the Mn–Mn pairs at 5.10 Å and in none at 5.28 Å. The real crystal's pattern can be another.", "The values leave out spin–orbit coupling.", "The remaining notes are on the crystal's structure and ground state.", "In our tests on oxides, the gap in r²SCAN with a U missed measured ones by 0.5 eV on average, and was about as often too wide as too narrow.", "r²SCAN+U can choose the wrong magnetic order, or give one to a crystal that really has none.", "With a U, an order of the d orbitals can distort a crystal far more than it really does."], "structure": {"cell": {"a": 5.283, "b": 8.736, "c": 9.715, "beta": 91.46}, "sites": [["Y", "4a", 0, 0, 0], ["Mn", "4e", 0, 0.3294, 0.25], ["Te", "4e", 0, 0.6665, 0.25], ["O", "8f", 0.1361, 0.4978, 0.3592], ["O", "8f", 0.1565, 0.1881, 0.8679], ["O", "8f", 0.1889, 0.1737, 0.3541]], "relaxed_in": "r²SCAN+U (U = 1.7 eV on Mn)", "starting_structure": "a calculated one from the Open Quantum Materials Database"}, "values": {"is_altermagnet": false, "largest_spin_moment_within_a_sphere_μB": 3.36}, "ground_state": {"method": "r²SCAN+U", "program": "dft", "energy_above_hull_meV_per_atom": 0, "magnetic_order": "antiferromagnetic"}, "notes_on_the_results": {"notes": ["It isn't an altermagnet, since a translation takes one spin's atoms to the other's, which makes the two spins' bands the same at every k-point. None of the orders that were searched is one.", "The remaining notes are on the crystal's structure and ground state.", "The crystal's relaxation began in space group P-31c with 18 atoms in the primitive cell, and didn't keep that symmetry."]}}